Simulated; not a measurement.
{"formula": "Al2Ge2O7", "space_group": "P2_1/c", "property": "surface energy and band edges", "of": {"face": "(1 0 0)", "termination": "O, with Al at 0.46 Å beneath it as cut"}, "method": {"name": "r²SCAN on a slab, with HSE06 for the band edges that are marked so", "program": "dft", "known_error": "In our tests on ten faces, ionisation energies were on average 0.4 eV off in HSE06 and 0.8 in r²SCAN, and up to 1.1 and 1.7 too low (MgO), and seven faces' affinities 0.3 and 0.4 eV off on average, and up to 0.9 and 1.2; the surface energy is untested."}, "notes": ["The band edges are the crystal's own, and leave out the face's states in the gap.", "The cut breaks 15.4 Al–O (1.86 to 1.93 Å) bonds per nm², for the two new faces together.", "The slab is bare and stoichiometric. A learned potential (PET-OMat) chose its cut and starting positions, from which r²SCAN relaxed it, with its middle held. A reconstruction may have been missed.", "The remaining notes are on the crystal's structure and ground state.", "The gap in r²SCAN is typically 20 to 30% too narrow, by our tests."], "caution": "Some of these results are doubtful; see the notes after them.", "structure": {"cell": {"a": 4.972, "b": 9.604, "c": 5.405, "beta": 104.47}, "sites": [["Al", "4e", 0.335, 0.1912, 0.6622], ["Ge", "4e", 0.1613, 0.6017, 0.3199], ["O", "2a", 0, 0, 0], ["O", "4e", 0.1016, 0.2194, 0.3303], ["O", "4e", 0.3067, 0.0092, 0.6436], ["O", "4e", 0.4306, 0.7113, 0.4969]], "relaxed_in": "r²SCAN", "starting_structure": "a calculated one from the Alexandria database", "slab": {"atoms": 110, "thickness_A": 24.1, "surface_cell": {"a": 5.4, "b": 9.6, "gamma": 90.0}}}, "values": {"surface_energy_J_per_m2": 0.68, "ionisation_energy_eV": 9.0, "electron_affinity_eV": 4.72, "ionisation_energy_hse06_eV": 9.88, "electron_affinity_hse06_eV": 4.42, "gap_at_face_eV": 3.99, "filled_surface_states_above_valence_top_eV": 0.3, "tensile_surface_stress_averaged_over_directions_N_per_m": 1.8, "outer_atoms_move_out_from_slab_middle_A": {"O": 0.08}}, "ground_state": {"method": "r²SCAN", "program": "dft", "energy_above_hull_meV_per_atom": 73, "magnetic_order": "none"}, "notes_on_the_results": {"notes": ["Relaxing forms new Ge–O bonds of 1.75 Å.", "It moves Al atoms by up to 1.5 Å, so the values are of a face that has rearranged, and may no longer end as it was cut.", "The remaining notes are on the crystal's structure and ground state.", "Another structure of this formula, a measured one (COD 1001676) in space group C2/c, lies 45 meV per atom below the crystal."]}, "run_times": {"this_property": ["The learned potential PET-OMat, first guess at the structure, which DFT may not use (22 atoms): 15 s on 4 vCPUs (AMD EPYC).", "The learned potential PET-OMat, screening and relaxations of candidate slabs, 4 runs: from 3.0 min (at most 128 atoms, 1 face) to 12 min (at most 128 atoms, 13 faces) on 16 vCPUs (AMD EPYC), summing to 28 min.", "r²SCAN relaxation in a fixed cell, 6 runs (cell with vacuum): from 22 s (44 atoms, 12 k-points, 6 steps) to 68 s (110 atoms, 6 k-points, 8 steps) on 16 vCPUs, summing to 4.3 min.", "r²SCAN single point, 9 runs: from 13 s (44 atoms, 45 k-points) to 63 s (132 atoms, 9 k-points, cell with vacuum) on 16 vCPUs (AMD EPYC), summing to 4.2 min.", "r²SCAN single point, 3 runs: from 11 s (22 atoms, 60 k-points) to 26 s (44 atoms, 9 k-points, cell with vacuum) on 4 vCPUs (AMD EPYC), summing to 48 s.", "r²SCAN single point with band energies, 3 runs (cell with vacuum): from 63 s (110 atoms, 12 k-points, bands at 18 k-points) to 2.1 min (132 atoms, 9 k-points, bands at 14 k-points) on 16 vCPUs (AMD EPYC), summing to 4.2 min.", "r²SCAN single point with band energies, 2 runs (22 atoms, bands at 1 k-point): 8 s (24 k-points) and 11 s (32 k-points) on 4 vCPUs (AMD EPYC).", "HSE06 single point with band energies (22 atoms, 24 k-points, bands at 1 k-point): 15 s on 16 vCPUs (AMD EPYC).", "HSE06 single point, 3 runs (cell with vacuum): from 51 s (44 atoms, 9 k-points) to 2.7 min (88 atoms, 4 k-points) on 16 vCPUs (AMD EPYC), summing to 5.4 min.", "Together these used 12 vCPU-hours.", "These runs were for 3 cuts of its faces together."]}}